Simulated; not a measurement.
{"formula": "WTe2", "space_group": "P6_3/mmc", "property": "point defect", "of": {"defect": "I on Te's site"}, "method": {"name": "HSE06 supercell at one k-point, with the atoms held where r²SCAN+rVV10 left them after a search in PBEsol, and corrected for its size", "program": "VASP 6.6.1, with our DFT code for the band gap and the permittivities, our DFT code for the step to the valence-band top, and pydefect 0.10.1 for the correction", "known_error": "Twenty donors' levels were 0.13 eV from measured ones on average, but the eight deeper than 0.1 eV were 0.3 off and the worst 1.2. Any check of this hybrid's levels against measurement, here or in the notes, used r²SCAN's step from the supercell's highest filled level to the valence-band top. None was repeated with the hybrid's own step, which is used here. That step is calculated in our DFT code, and is taken to be the same in VASP."}, "notes": ["Charges from +1 to −1 were calculated, in a supercell of 54 atoms whose images lie 10.6 Å apart. There, at one mean-value k-point, away from Γ, VASP relaxed eleven defect structures with PBEsol, and then, with r²SCAN+rVV10, the best at each charge that the defect held. A relaxation stops, often at its first step in the second functional, once it is predicted to gain under 4 meV more in the first or 8 meV in the second, and that gain is counted. One that runs out of steps may have up to 50 meV left. The size correction (after Kumagai and Oba) uses a static permittivity of 8.3 to 18.5 by axis.", "Only the nearest neighbours are listed, so longer bonds may be left out.", "The remaining notes are on the crystal's structure and ground state.", "A real form can lie above another if it is made at high pressure or temperature. DFT can also misrank two forms, as r²SCAN puts rutile above anatase, and hcp Co above bcc.", "Without spin–orbit coupling, a narrow gap in r²SCAN+rVV10 of a compound of Sb, Te, Hg or Tl can be too wide as well as too narrow.", "With spin–orbit coupling a gap in r²SCAN+rVV10 is usually too narrow, so it needn't be nearer the real one than the gap without."], "caution": "The crystal's structure or ground state is in some doubt; see the notes after the results.", "values": {"host_band_gap_eV": 1.24, "stable_charges": [1, 0], "further_charges_may_be_stable": true, "transition_levels": [{"charges": "+1/0", "above_valence_band_eV": 1.0, "below_conduction_band_eV": 0.24}]}, "structure": {"cell": {"a": 3.539, "c": 14.212}, "sites": [["W", "2c", "1/3", "2/3", 0.25], ["Te", "4f", "1/3", "2/3", 0.6234]], "relaxed_in": "r²SCAN+rVV10", "starting_structure": "a calculated one from the Materials Project"}, "ground_state": {"method": "r²SCAN+rVV10", "program": "our DFT code", "energy_above_hull_meV_per_atom": 30, "magnetic_order": "none"}, "notes_on_the_results": {"notes": ["VASP then ran HSE06 on four of the defect's structures and on the perfect cell, with the atoms held. Those are the states that were stable in r²SCAN or might become so, and the hybrid hasn't tested any other charge. The valence-band top is the perfect cell's highest level, moved by HSE06's own step from its k-point to the true top, and the gap of 1.2 eV is HSE06's by our DFT code. These values leave out spin–orbit coupling, which narrows the ground state's gap by 0.19 eV. The step from the perfect cell's highest filled level to the valence-band top is 0.22 eV, by two HSE06 runs in our DFT code on r²SCAN+rVV10's structures: the perfect supercell at its one k-point, and the crystal's own cell on a k-mesh. Having only one k-point shifts that level, usually downwards through the exact exchange, and counting the step from it cancels that error.", "As the Fermi level rises through the gap, the defect's charge goes from +1 to 0. (+1/0) lies 1.00 eV above the valence-band top and 0.24 eV below the conduction-band bottom. No negative state was found to be stable in the gap (but no starting structure put a second electron into the first one's distortion).", "Counting from the valence-band top, the study from r²SCAN+rVV10's energies, in the same gap, has (+1/0) at 1.06 eV. That study's energy at a charge of 0 isn't plain r²SCAN's, whose self-interaction tends to spread a carrier. The trapped electron's energy is taken from its orbital, as calculated in the same structure without that carrier. Not all of that study's levels are settled.", "At a charge of +1, it has 3 W at 2.73 Å, where Te had 3 W at 2.72 Å. At a charge of 0, with one unpaired electron and 51% of the atoms' spin on one W, it has 3 W at 2.74 to 2.78 Å, where Te had 3 W at 2.72 Å.", "The remaining notes are on the crystal's structure and ground state.", "The crystal lies 30 meV per atom above another structure of this formula, one from the Materials Project in space group Pmn2_1."]}, "run_times": {"this_property": ["Our DFT code, r²SCAN single point, 2 runs (6 atoms): 4 s (98 k-points) and 4 s (363 k-points) on 4 vCPUs (AMD EPYC 9R45).", "Our DFT code, r²SCAN single point with band energies, 4 runs (6 atoms): from 4 s (98 k-points, bands at 24 k-points) to 9 s (128 k-points, bands at 4 k-points) on 4 vCPUs, summing to 25 s.", "Our DFT code, HSE06 single point with band energies (6 atoms, 128 k-points, bands at 2 k-points): 77 s on 16 vCPUs (Intel Xeon).", "Our DFT code, r²SCAN DFPT Γ-point phonons, permittivity and Born charges with their ground state (6 atoms, 243 k-points, further k-points of its own for the field's response): 71 s on 4 vCPUs (AMD EPYC 9R45).", "pydefect, finite-size charge corrections, 15 runs: 2 to 3 s each on 4 vCPUs (Intel Xeon), summing to 36 s.", "Our DFT code, HSE06 single point of the perfect supercell for the step to the valence-band top (54 atoms, 1 k-point): 17 s on 16 vCPUs (Intel Xeon).", "Our DFT code, HSE06 single point with band edges for the step to the valence-band top (6 atoms, 128 k-points): 6 s on 16 vCPUs (Intel Xeon).", "Its runs, timed or not, include those on the perfect crystal, and the semilocal search for the defect's structures."]}}